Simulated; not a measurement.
{"formula": "CsTmSiS4", "space_group": "P2_12_12_1", "property": "Raman spectrum", "method": {"name": "harmonic modes at Γ, from force constants by displacements in r²SCAN+rVV10, and Born charges and Raman tensors by perturbation theory in r²SCAN, with Placzek's formula for a powder's areas at 532 nm and 300 K, off resonance", "program": "Our DFT code, with our own scripts for the modes, their symmetries and their areas", "known_error": "In our tests on 40 insulators, half of 110 measured Raman lines were met within 1.4%, and nine in ten within 7%; the line of largest area was the one that is measured strongest in 8 of 10 crystals (whose spectra we took from memory), and no efficiency was set against a measured one."}, "notes": ["Strongest means of largest area. Widths aren't calculated, and a narrow line may stand taller.", "Only a few kinds of bond are examined in naming a mode's motion, so it may also stretch others.", "Our tests of these vibrations against measurement had no crystal with a partly filled 4f shell in the core.", "Stability away from Γ wasn't calculated.", "The remaining notes are on the crystal's structure and ground state.", "Tm is calculated as trivalent, with its 4f electrons held in the core, so their moment and levels are left out. Its PAW file is pslibrary's, regenerated with an added f projector that was set by agreement with VASP.", "Tm's empty 4f level may really lie below the conduction band, and narrow the gap.", "The gap in r²SCAN+rVV10 is usually too narrow, unless a real 4f level lies inside it."], "caution": "Some of these results are doubtful; see the notes after them.", "values": {"lines_allowed_by_symmetry": 81, "strongest_line_cm-1": 409, "strongest_line_percent_of_area": 40, "strongest_line_efficiency_1e-9_per_cm_per_sr": 350, "total_efficiency_1e-9_per_cm_per_sr": 860, "lines": [{"frequency_cm-1": 19, "symmetry": "B1", "area_percent_of_strongest": null, "kinetic_energy_and_motion": "Tm 52%, S 37%"}, {"frequency_cm-1": 24, "symmetry": "A", "area_percent_of_strongest": null, "kinetic_energy_and_motion": "Tm 49%, S 32%"}, {"frequency_cm-1": 30, "symmetry": "A", "area_percent_of_strongest": null, "kinetic_energy_and_motion": "Cs 99%"}, {"frequency_cm-1": 37, "symmetry": "B3", "area_percent_of_strongest": null, "kinetic_energy_and_motion": "Cs 69%, Tm 18%"}, {"frequency_cm-1": 40, "symmetry": "B2", "area_percent_of_strongest": null, "kinetic_energy_and_motion": "Cs 99%"}, {"frequency_cm-1": 41, "symmetry": "B1", "area_percent_of_strongest": null, "kinetic_energy_and_motion": "Cs 97%"}, {"frequency_cm-1": 43, "symmetry": "B1", "area_percent_of_strongest": null, "kinetic_energy_and_motion": "Cs 91%"}, {"frequency_cm-1": 50, "symmetry": "B3", "area_percent_of_strongest": null, "kinetic_energy_and_motion": "Tm 54%, S 29%"}, {"frequency_cm-1": 54, "symmetry": "B2", "area_percent_of_strongest": "<1", "kinetic_energy_and_motion": "Cs 64%, Tm 25%"}, {"frequency_cm-1": 55, "symmetry": "B3", "area_percent_of_strongest": 2, "kinetic_energy_and_motion": "Cs 84%"}, {"frequency_cm-1": 58, "symmetry": "A", "area_percent_of_strongest": "<1", "kinetic_energy_and_motion": "Cs 80%"}, {"frequency_cm-1": 66, "symmetry": "A", "area_percent_of_strongest": 4, "kinetic_energy_and_motion": "Cs 93%"}, {"frequency_cm-1": 71, "symmetry": "B3", "area_percent_of_strongest": "<1", "kinetic_energy_and_motion": "Cs 93%"}, {"frequency_cm-1": 80, "symmetry": "B2", "area_percent_of_strongest": "<1", "kinetic_energy_and_motion": "Tm 69%, Cs 18%"}, {"frequency_cm-1": 81, "symmetry": "A", "area_percent_of_strongest": "<1", "kinetic_energy_and_motion": "Tm 87%"}, {"frequency_cm-1": 84, "symmetry": "B1", "area_percent_of_strongest": 2, "kinetic_energy_and_motion": "Tm 82%"}, {"frequency_cm-1": 84, "symmetry": "B2", "area_percent_of_strongest": 1, "kinetic_energy_and_motion": "Cs 72%, Tm 24%"}, {"frequency_cm-1": 85, "symmetry": "B3", "area_percent_of_strongest": "<1", "kinetic_energy_and_motion": "Tm 87%"}, {"frequency_cm-1": 86, "symmetry": "B1", "area_percent_of_strongest": "<1", "kinetic_energy_and_motion": "Cs 61%, Tm 30%"}, {"frequency_cm-1": 89, "symmetry": "A", "area_percent_of_strongest": 1, "kinetic_energy_and_motion": "Tm 76%, S 17%"}, {"frequency_cm-1": 90, "symmetry": "B2", "area_percent_of_strongest": 2, "kinetic_energy_and_motion": "Tm 70%, S 15%"}, {"frequency_cm-1": 103, "symmetry": "B2", "area_percent_of_strongest": "<1", "kinetic_energy_and_motion": "S 67%, Tm 24%; stretches Tm–S"}, {"frequency_cm-1": 104, "symmetry": "A", "area_percent_of_strongest": 7, "kinetic_energy_and_motion": "S 65%, Tm 24%; stretches Tm–S"}, {"frequency_cm-1": 127, "symmetry": "B3", "area_percent_of_strongest": "<1", "kinetic_energy_and_motion": "S 69%, Si 22%; shifts SiS₄ groups"}, {"frequency_cm-1": 127, "symmetry": "B1", "area_percent_of_strongest": "<1", "kinetic_energy_and_motion": "S 68%, Si 22%; shifts SiS₄ groups"}, {"frequency_cm-1": 137, "symmetry": "B2", "area_percent_of_strongest": 1, "kinetic_energy_and_motion": "S 78%"}, {"frequency_cm-1": 138, "symmetry": "A", "area_percent_of_strongest": 3, "kinetic_energy_and_motion": "S 79%"}, {"frequency_cm-1": 143, "symmetry": "A", "area_percent_of_strongest": 5, "kinetic_energy_and_motion": "S 80%; stretches Tm–S"}, {"frequency_cm-1": 144, "symmetry": "B2", "area_percent_of_strongest": "<1", "kinetic_energy_and_motion": "S 80%; stretches Tm–S"}, {"frequency_cm-1": 147, "symmetry": "B1", "area_percent_of_strongest": "<1", "kinetic_energy_and_motion": "S 46%, Tm 37%, Si 16%; stretches Tm–S"}, {"frequency_cm-1": 149, "symmetry": "B3", "area_percent_of_strongest": "<1", "kinetic_energy_and_motion": "S 61%, Tm 28%; stretches Tm–S"}, {"frequency_cm-1": 152, "symmetry": "B1", "area_percent_of_strongest": "<1", "kinetic_energy_and_motion": "S 84%; turns SiS₄ groups"}, {"frequency_cm-1": 153, "symmetry": "B3", "area_percent_of_strongest": 2, "kinetic_energy_and_motion": "S 89%; turns SiS₄ groups"}, {"frequency_cm-1": 155, "symmetry": "B1", "area_percent_of_strongest": 1, "kinetic_energy_and_motion": "S 82%; turns SiS₄ groups"}, {"frequency_cm-1": 159, "symmetry": "B3", "area_percent_of_strongest": 2, "kinetic_energy_and_motion": "S 74%"}, {"frequency_cm-1": 160, "symmetry": "B2", "area_percent_of_strongest": 2, "kinetic_energy_and_motion": "S 74%, Si 23%"}, {"frequency_cm-1": 161, "symmetry": "A", "area_percent_of_strongest": 14, "kinetic_energy_and_motion": "S 73%, Si 23%"}, {"frequency_cm-1": 169, "symmetry": "B1", "area_percent_of_strongest": "<1", "kinetic_energy_and_motion": "S 66%, Tm 21%"}, {"frequency_cm-1": 173, "symmetry": "B3", "area_percent_of_strongest": "<1", "kinetic_energy_and_motion": "S 54%, Tm 25%, Si 21%"}, {"frequency_cm-1": 180, "symmetry": "B2", "area_percent_of_strongest": "<1", "kinetic_energy_and_motion": "S 76%; stretches Tm–S"}, {"frequency_cm-1": 180, "symmetry": "A", "area_percent_of_strongest": 3, "kinetic_energy_and_motion": "S 76%; stretches Tm–S"}, {"frequency_cm-1": 189, "symmetry": "A", "area_percent_of_strongest": 5, "kinetic_energy_and_motion": "S 88%; stretches Tm–S"}, {"frequency_cm-1": 189, "symmetry": "B2", "area_percent_of_strongest": "<1", "kinetic_energy_and_motion": "S 89%; stretches Tm–S"}, {"frequency_cm-1": 195, "symmetry": "B3", "area_percent_of_strongest": "<1", "kinetic_energy_and_motion": "S 99%; turns SiS₄ groups"}, {"frequency_cm-1": 196, "symmetry": "B1", "area_percent_of_strongest": "<1", "kinetic_energy_and_motion": "S 99%; turns SiS₄ groups"}, {"frequency_cm-1": 207, "symmetry": "A", "area_percent_of_strongest": 2, "kinetic_energy_and_motion": "S 93%; stretches Tm–S"}, {"frequency_cm-1": 208, "symmetry": "B2", "area_percent_of_strongest": 3, "kinetic_energy_and_motion": "S 93%; stretches Tm–S"}, {"frequency_cm-1": 227, "symmetry": "B1", "area_percent_of_strongest": 1, "kinetic_energy_and_motion": "S 97%; bends SiS₄ groups"}, {"frequency_cm-1": 228, "symmetry": "B3", "area_percent_of_strongest": 9, "kinetic_energy_and_motion": "S 97%; bends SiS₄ groups"}, {"frequency_cm-1": 229, "symmetry": "A", "area_percent_of_strongest": "<1", "kinetic_energy_and_motion": "S 90%; bends SiS₄ groups"}, {"frequency_cm-1": 230, "symmetry": "B2", "area_percent_of_strongest": 1, "kinetic_energy_and_motion": "S 90%; bends SiS₄ groups"}, {"frequency_cm-1": 243, "symmetry": "B3", "area_percent_of_strongest": "<1", "kinetic_energy_and_motion": "S 90%; bends SiS₄ groups"}, {"frequency_cm-1": 243, "symmetry": "B1", "area_percent_of_strongest": 2, "kinetic_energy_and_motion": "S 89%; bends SiS₄ groups"}, {"frequency_cm-1": 255, "symmetry": "A", "area_percent_of_strongest": 30, "kinetic_energy_and_motion": "S 94%; bends SiS₄ groups"}, {"frequency_cm-1": 255, "symmetry": "B2", "area_percent_of_strongest": "<1", "kinetic_energy_and_motion": "S 94%; bends SiS₄ groups"}, {"frequency_cm-1": 264, "symmetry": "B1", "area_percent_of_strongest": "<1", "kinetic_energy_and_motion": "S 89%; bends SiS₄ groups"}, {"frequency_cm-1": 269, "symmetry": "B3", "area_percent_of_strongest": "<1", "kinetic_energy_and_motion": "S 91%; bends SiS₄ groups"}, {"frequency_cm-1": 279, "symmetry": "A", "area_percent_of_strongest": 4, "kinetic_energy_and_motion": "S 91%; bends SiS₄ groups"}, {"frequency_cm-1": 279, "symmetry": "B2", "area_percent_of_strongest": 3, "kinetic_energy_and_motion": "S 91%; bends SiS₄ groups"}, {"frequency_cm-1": 283, "symmetry": "B1", "area_percent_of_strongest": "<1", "kinetic_energy_and_motion": "S 91%; bends SiS₄ groups"}, {"frequency_cm-1": 283, "symmetry": "B3", "area_percent_of_strongest": 1, "kinetic_energy_and_motion": "S 91%; bends SiS₄ groups"}, {"frequency_cm-1": 294, "symmetry": "A", "area_percent_of_strongest": 11, "kinetic_energy_and_motion": "S 90%; bends SiS₄ groups"}, {"frequency_cm-1": 296, "symmetry": "B2", "area_percent_of_strongest": "<1", "kinetic_energy_and_motion": "S 90%; bends SiS₄ groups"}, {"frequency_cm-1": 300, "symmetry": "B1", "area_percent_of_strongest": "<1", "kinetic_energy_and_motion": "S 90%; bends SiS₄ groups"}, {"frequency_cm-1": 302, "symmetry": "B3", "area_percent_of_strongest": "<1", "kinetic_energy_and_motion": "S 90%; bends SiS₄ groups"}, {"frequency_cm-1": 409, "symmetry": "A", "area_percent_of_strongest": 100, "kinetic_energy_and_motion": "S 100%; stretches Si–S symmetrically"}, {"frequency_cm-1": 410, "symmetry": "B2", "area_percent_of_strongest": "<1", "kinetic_energy_and_motion": "S 100%; stretches Si–S symmetrically"}, {"frequency_cm-1": 413, "symmetry": "B1", "area_percent_of_strongest": "<1", "kinetic_energy_and_motion": "S 100%; stretches Si–S symmetrically"}, {"frequency_cm-1": 413, "symmetry": "B3", "area_percent_of_strongest": "<1", "kinetic_energy_and_motion": "S 100%; stretches Si–S symmetrically"}, {"frequency_cm-1": 502, "symmetry": "A", "area_percent_of_strongest": "<1", "kinetic_energy_and_motion": "Si 61%, S 39%; stretches Si–S antisymmetrically"}, {"frequency_cm-1": 502, "symmetry": "B2", "area_percent_of_strongest": "<1", "kinetic_energy_and_motion": "Si 61%, S 39%; stretches Si–S antisymmetrically"}, {"frequency_cm-1": 505, "symmetry": "B1", "area_percent_of_strongest": "<1", "kinetic_energy_and_motion": "Si 61%, S 39%; stretches Si–S antisymmetrically"}, {"frequency_cm-1": 506, "symmetry": "B3", "area_percent_of_strongest": "<1", "kinetic_energy_and_motion": "Si 61%, S 39%; stretches Si–S antisymmetrically"}, {"frequency_cm-1": 543, "symmetry": "A", "area_percent_of_strongest": "<1", "kinetic_energy_and_motion": "Si 62%, S 37%; stretches Si–S antisymmetrically"}, {"frequency_cm-1": 543, "symmetry": "B2", "area_percent_of_strongest": "<1", "kinetic_energy_and_motion": "Si 62%, S 37%; stretches Si–S antisymmetrically"}, {"frequency_cm-1": 550, "symmetry": "B1", "area_percent_of_strongest": "<1", "kinetic_energy_and_motion": "Si 62%, S 38%; stretches Si–S antisymmetrically"}, {"frequency_cm-1": 552, "symmetry": "B3", "area_percent_of_strongest": "<1", "kinetic_energy_and_motion": "Si 64%, S 36%; stretches Si–S antisymmetrically"}, {"frequency_cm-1": 565, "symmetry": "A", "area_percent_of_strongest": 5, "kinetic_energy_and_motion": "Si 66%, S 34%; stretches Si–S antisymmetrically"}, {"frequency_cm-1": 565, "symmetry": "B1", "area_percent_of_strongest": "<1", "kinetic_energy_and_motion": "Si 66%, S 34%; stretches Si–S antisymmetrically"}, {"frequency_cm-1": 569, "symmetry": "B2", "area_percent_of_strongest": "<1", "kinetic_energy_and_motion": "Si 66%, S 34%; stretches Si–S antisymmetrically"}, {"frequency_cm-1": 573, "symmetry": "B3", "area_percent_of_strongest": "<1", "kinetic_energy_and_motion": "Si 63%, S 37%; stretches Si–S antisymmetrically"}], "optical_modes_by_where_symmetry_allows_them": {"Raman": "21A", "Raman and infrared": "20B1 + 20B2 + 20B3"}, "mean_electronic_permittivity": 4.33}, "structure": {"cell": {"a": 6.25, "b": 6.625, "c": 17.516}, "sites": [["Cs", "4a", 0.0009, 0.0104, 0.0309], ["Tm", "4a", 0.2081, 0.5185, 0.7282], ["Si", "4a", 0.2099, 0.0211, 0.3321], ["S", "4a", 0.0578, 0.5158, 0.0958], ["S", "4a", 0.0632, 0.7458, 0.8523], ["S", "4a", 0.1011, 0.2454, 0.8431], ["S", "4a", 0.1039, 0.0787, 0.2194]], "relaxed_in": "r²SCAN+rVV10", "starting_structure": "a measured one from the Crystallography Open Database"}, "ground_state": {"method": "r²SCAN+rVV10", "program": "our DFT code", "energy_above_hull_meV_per_atom": 0, "magnetic_order_without_4f_moments": "none"}, "notes_on_the_results": {"notes": ["Its lines under 50 cm⁻¹ aren't counted among the strongest, in the shares or in the efficiencies. They lie close to the laser's own line, and their areas go nearly as the inverse square of an unsure frequency. As calculated, and in percent of the strongest line above 50 cm⁻¹, those areas are under 1 at 19, under 1 at 24, 1 at 30, under 1 at 37, 2 at 40, under 1 at 41, under 1 at 43 and under 1 at 50 cm⁻¹.", "In the vibration at 409 cm⁻¹, with the largest move of an atom taken as 0.1 Å, the first-order changes of length include +0.09 to +0.11 Å for Si–S (2.10 to 2.13 Å long, and changing most at 2.13), −0.05 to +0.02 Å for Tm–S (2.72 to 2.92 Å long, and changing most at 2.79) and −0.09 to +0.03 Å for Cs–S (3.40 to 3.81 Å long, and changing most at 3.40).", "For the three strongest lines above 50 cm⁻¹, the sites with at least 15% of the kinetic energy are: S3 (27%), S4 (26%), S1 (24%) and S2 (22%) in the A line at 409 cm⁻¹; S4 (32%), S1 (25%), S2 (20%) and S3 (17%) in the A line at 255 cm⁻¹; S4 (25%), Si (23%) and S3 (21%) in the A line at 161 cm⁻¹. An element's sites are numbered in the structure's order.", "The lowest frequency is too near zero to tell whether the crystal would distort, since for such a vibration a real one under 20 cm⁻¹ can't be told from an imaginary one.", "Polar modes are given at their transverse frequencies, with only the Raman area that is scattered within about 15 cm⁻¹ of those. Their longitudinal and oblique waves scatter at other frequencies, up to 589 cm⁻¹, and are left out of the lines, the total and the shares."]}, "run_times": {"this_property": ["Our DFT code, r²SCAN+rVV10 finite-difference Γ-point phonons with their ground state (28 atoms, 18 k-points): 37 min on 16 vCPUs (AMD EPYC).", "Our DFT code, r²SCAN DFPT permittivity and Born charges with their ground state (28 atoms, 18 k-points, 4×4×4 k-mesh for the field's response in a reduced basis): 5.3 min on 16 vCPUs (AMD EPYC).", "Our DFT code, r²SCAN DFPT Raman tensors and χ⁽²⁾ with their ground state (28 atoms, 9 k-points, 72-point k-mesh for the field's response in a reduced basis): 37 min on 16 vCPUs (AMD EPYC).", "Together these used 21 vCPU-hours."]}}